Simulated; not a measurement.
{"formula": "Nb3N2", "space_group": "R-3c", "property": "band gap", "method": {"name": "HSE06, without phonons or spin–orbit coupling", "program": "dft", "known_error": "In our tests HSE06 closed several narrow gaps, of up to 0.3 eV, and an optical one of 0.75 eV. A zero can also be false where the real crystal has a lower symmetry."}, "notes": ["The calculation keeps the crystal's symmetry, so it could miss a gap that needs orbitals or charges to order, or atoms to pair."], "values": {"band_gap_eV": 0.0}, "structure": {"cell": {"a": 5.259, "c": 15.57}, "sites": [["Nb", "18e", 0.3263, 0, 0.25], ["N", "12c", 0, 0, 0.1605]], "relaxed_in": "r²SCAN", "starting_structure": "a calculated one from the Alexandria database"}, "ground_state": {"method": "r²SCAN", "program": "dft", "energy_above_hull_meV_per_atom": 34, "band_gap_eV": 0.0, "magnetic_order": "none"}, "run_times": {"this_property": ["HSE06 single point with band energies (10 atoms, 5×5×5 k-mesh, bands at 6 k-points): 59 s on 16 vCPUs (AMD EPYC).", "HSE06 single point (10 atoms, 5×5×5 k-mesh): 21 s on 16 vCPUs (AMD EPYC).", "Together these used 21 vCPU-minutes."]}}